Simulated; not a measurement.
{"formula": "SrAu2(SO4)4", "space_group": "C2/m", "property": "band gap under pressure", "method": {"name": "r²SCAN, from cells of slightly less and more volume with the shape and atoms relaxed, at 0 K", "program": "dft", "known_error": "In our tests of r²SCAN on nine mostly stiff crystals without moments, the gap's dE/d ln V was on average 1.0 eV from the measured one and its dE/dP 7 meV per GPa, though a soft crystal's error per GPa can be many times that."}, "notes": ["The slopes leave out spin–orbit coupling, which can change them.", "The remaining notes are on the crystal's structure and ground state.", "In our tests on compounds of Rh, Ir, Pd, Pt or Au with oxygen or a halogen, the gap in r²SCAN was typically 30 to 50% narrower than HSE06's, which may itself be too wide."], "caution": "Some of these results are doubtful; see the notes after them.", "values": {"gap_slope_with_pressure_meV_per_GPa": null, "gap_slope_with_log_volume_eV": null, "least_direct_gap_slope_with_log_volume_eV": -0.12, "hydrostatic_bulk_modulus_GPa": 17.0}, "structure": {"cell": {"a": 9.389, "b": 9.043, "c": 8.903, "beta": 111.69}, "sites": [["Sr", "2a", 0, 0, 0], ["Au", "2c", 0, 0, 0.5], ["Au", "2d", 0, 0.5, 0.5], ["S", "8j", 0.1609, 0.2493, 0.7351], ["O", "8j", 0.0186, 0.348, 0.6692], ["O", "8j", 0.1375, 0.1608, 0.8582], ["O", "8j", 0.1642, 0.152, 0.595], ["O", "8j", 0.2009, 0.1639, 0.2181]], "relaxed_in": "r²SCAN", "starting_structure": "a guess, made by putting other elements into another crystal's structure, and relaxing or resizing it with learned potentials"}, "ground_state": {"method": "r²SCAN", "program": "dft", "energy_above_hull_meV_per_atom": 0, "band_gap_eV": 2.3, "band_gap_with_spin_orbit_eV": 2.35, "magnetic_order": "none"}, "notes_on_the_results": {"notes": ["With 2% less and more volume (steps of 0.02 in ln V), and the shape and atoms relaxed, the pressure changes by +0.38 and −0.30 GPa, which is a bulk modulus of 17.0 GPa. Each 1% of volume changes a by 0.55%, b by 0.07% and c by 0.63%, and the angles too.", "The r²SCAN gap changes by +1 meV when squeezed and by −10 meV when stretched. Those make no single slope, as the top of the valence bands moves to another k-point when stretched. The squeezed side alone gives a dE/d ln V of −0.03 eV and the stretched side −0.49, and neither counts as a result.", "The least direct gap changes by 0 meV when squeezed and by −4 meV when stretched, so its dE/d ln V is −0.12 eV and its dE/dP is 7.0 meV per GPa. The two sides differ, so that slope is rough.", "A slope of under 1 eV in the volume is within the method's error, so even its sign is unsure."]}, "run_times": {"this_property": ["r²SCAN relaxation in a fixed cell, 7 runs (23 atoms, 147 k-points): from 28 s (4 steps) to 1.8 min (6 steps) on 16 vCPUs (Intel Xeon), summing to 6.7 min.", "r²SCAN single point with band energies, 3 runs (23 atoms, 32 k-points): from 10 s (bands at 45 k-points) to 33 s (bands at 44 k-points) on 16 vCPUs (Intel Xeon), summing to 62 s.", "Together these used 2.1 vCPU-hours."]}}